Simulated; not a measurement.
{"guest": "Ag", "face": "γ-TiAl(110)", "about": "Ag in place of Ti, from the face inwards. That bears on whether it gathers at the face of a growing film of TiAl, or is buried in it. The face was cut from the crystal with a = 2.81, c = 4.06 Å, with Al outermost. Its indices are those of the usual four-atom cell, whose a is √2 times that one. In r²SCAN+rVV10 a thinner clean slab has a lower magnetic state, which isn't used.", "method": "Plane-wave PAW DFT in VASP 6.6.1, with its usual datasets at 450 eV. rev-vdW-DF2 made the structures, from the proposals of the learned potential PET-MAD. RPBE, BEEF-vdW and r²SCAN+rVV10 are single points on those, with all lengths scaled to each one's own lattice. The face is an ideal one, in a small cell with no other defect, and energies are electronic unless they say otherwise. The slab is Al30Ti24, 11.2 Å thick with its lowest 18 atoms held, in a cell of 0.68 nm² by 24.7 Å. Its k-mesh is 3×3 for structures and 4×4 shifted for energies, which are extrapolated from a Gaussian smearing of 0.2 eV, and have a dipole correction. The slab's runs have no spin, and each state was tested for a magnet from one start in rev-vdW-DF2. Against rev-vdW-DF2's, lengths are +1.2% in RPBE, +0.4% in BEEF-vdW, +0.0% in r²SCAN+rVV10. The guest is counted from solid Ag, and the atom that it replaces from solid Ti, which needn't be in equilibrium with this compound.", "search": "One Ti atom was replaced in each of 2 of its planes. At each site, PET-MAD relaxed 32 starts up to 1.5 Å off the site, and DFT the lowest one or two that stayed within 2.4 Å of it and left the other atoms on theirs. Any structure in which whole planes of the film had slid was set aside, even if lower, since these values are for the unfaulted film. The guest may be lower between the atoms, on top of the face, or where a neighbour has filled the site, none of which is sought here, and nor is any barrier.", "known_errors": ["Our check against measurements, mostly quoted ones, had only lone atoms in pure metals, with no halogen and only two on a lattice site. It added the interstitials' zero-point energies. For the deepest H's energy against the enthalpy of solution in the bulk, in 14 cases (H), rev-vdW-DF2 was off by a mean 0.11 eV (24% of their mean size), and by 21% in the changes between them, which met our mark. The first figure is 42% in RPBE, 52% in BEEF-vdW and 23% in r²SCAN+rVV10. For the face's state against the deepest, beside the enthalpy of segregation, in 15 cases (C, S, Si and H), rev-vdW-DF2 was off by a mean 0.29 eV (23% of their mean size), and by 56% in the changes between them, which missed our mark. The first figure is 25% in RPBE, 25% in BEEF-vdW and 30% in r²SCAN+rVV10. Those on a lattice site were off by 0.70 eV (50%) and 0.75 eV (79%), against measurements that we had marked beforehand as weak.", "In random samples, the differences between a case's states and tops moved by a mean 0.01 eV (1% of their mean size) and at most 0.10 eV, in 174 cases, with two more k-points each way in rev-vdW-DF2. Lone atoms' formation energies then moved by a mean 0.01 eV (1% of their mean size) and at most 0.14 eV, in 171 cases. The Bader charges' grid wasn't tested.", "Our DFT code, a second code with its own datasets, differed on the energies between states and tops by a mean 0.02 eV (1% of their mean size) and at most 0.14 eV, in 122 cases, and in r²SCAN+rVV10 by a mean 0.02 eV (1% of their mean size) and at most 0.15 eV, in 122 cases. It didn't repeat the formation energies.", "On lattice sites, a larger slab moved those differences in rev-vdW-DF2 by a mean 0.11 eV (13% of their mean size) and at most 0.53 eV, in 18 cases, and the formation energies by a mean 0.09 eV (5% of their mean size) and at most 0.59 eV, in 20 cases.", "Between the atoms, a larger slab moved those differences in rev-vdW-DF2 by a mean 0.08 eV (4% of their mean size) and at most 0.37 eV, in 9 cases, and the formation energies by a mean 0.05 eV (4% of their mean size) and at most 0.20 eV, in 9 cases.", "With three times the starts, on the same potential, 1 of 119 states and 1 of 15 tops were new or over 0.05 eV lower."], "sites": [{"site_under_the_outermost_atoms_Å": 1.3, "the_guest_lies": "in the site", "formation_energy_eV": {"rev-vdW-DF2": 0.58, "RPBE": 0.61, "BEEF-vdW": 0.74, "r²SCAN+rVV10": 0.81, "range": "0.23 eV, 34% of their mean size", "signs": "agree"}, "energy_over_that_at_4.2_Å_eV": {"rev-vdW-DF2": -0.22, "RPBE": -0.22, "BEEF-vdW": -0.24, "r²SCAN+rVV10": -0.15, "range": "0.09 eV, 43% of their mean size", "signs": "agree"}, "in_rev-vdW-DF2": {"move_off_the_site_Å": 0.41, "height_over_the_clean_face's_outermost_atoms_Å": -0.9, "nearest_neighbours_Å": {"Al": [2.68, 2.68, 2.69, 2.69, 3.06, 3.07, 3.07, 3.07], "Ti": [2.86, 2.86, 3.16]}, "bader_charge_e": -1.3, "largest_move_of_a_film_atom_Å": 0.1, "it_and_its_neighbours_Å": "Ag 0.00 0.00 -0.90; Al 2.44 -0.61 0.02; Al -2.44 0.61 0.02; Al -1.54 -2.01 0.00; Al 1.55 2.01 0.00; Ti -0.93 2.66 -1.36; Ti 0.93 -2.67 -1.36; Al -2.37 0.67 -2.73; Al 2.37 -0.67 -2.73; Al -1.46 -2.00 -2.73; Al 1.46 2.00 -2.73; Ti 0.00 0.00 -4.06"}}, {"site_under_the_outermost_atoms_Å": 4.2, "the_guest_lies": "in the site", "formation_energy_eV": {"rev-vdW-DF2": 0.8, "RPBE": 0.82, "BEEF-vdW": 0.98, "r²SCAN+rVV10": 0.96, "range": "0.18 eV, 20% of their mean size", "signs": "agree"}, "in_rev-vdW-DF2": {"move_off_the_site_Å": 0.06, "height_over_the_clean_face's_outermost_atoms_Å": -4.09, "nearest_neighbours_Å": {"Ti": [2.81, 2.81, 2.84, 2.84], "Al": [2.83, 2.83, 2.83, 2.83, 2.86, 2.86, 2.86, 2.86]}, "bader_charge_e": -1.21, "largest_move_of_a_film_atom_Å": 0.09, "it_and_its_neighbours_Å": "Ag 0.00 0.00 -4.09; Ti -0.94 2.65 -4.15; Ti 0.94 -2.65 -4.15; Al 2.38 -0.66 -2.72; Al -2.38 0.66 -2.71; Al -1.46 -2.00 -2.72; Al 1.46 2.00 -2.72; Ti 0.00 0.00 -6.93; Ti 0.00 0.00 -1.25; Al 1.46 1.99 -5.53; Al 2.37 -0.66 -5.54; Al -2.37 0.66 -5.54; Al -1.46 -2.00 -5.53"}}], "run_times": ["rev-vdW-DF2 single points on a crystal at several volumes in VASP, 3 runs (1 to 2 atoms): 267 to 539 s each on 16 vCPUs (AMD EPYC, Intel Xeon).", "RPBE single points on a crystal at several volumes in VASP, 3 runs (1 to 2 atoms): 27 to 63 s each on 16 vCPUs (AMD EPYC).", "BEEF-vdW single points on a crystal at several volumes in VASP, 3 runs (1 to 2 atoms): 256 to 542 s each on 16 vCPUs (AMD EPYC, Intel Xeon).", "r²SCAN+rVV10 single points on a crystal at several volumes in VASP, 3 runs (1 to 2 atoms): 118 to 160 s each on 16 vCPUs (AMD EPYC).", "a search with the learned potential PET-MAD, 3 runs (54 atoms): 42 to 67 s each on 16 vCPUs (AMD EPYC).", "rev-vdW-DF2 relaxation of a slab in VASP, with the learned potential PET-MAD choosing the steps, 4 runs (54 atoms): 562 to 722 s each on 16 vCPUs (AMD EPYC, Intel Xeon).", "rev-vdW-DF2 single point on a slab in VASP, with Bader's charges by critic2, 3 runs (54 atoms): 651 to 818 s each on 16 vCPUs (AMD EPYC).", "RPBE, BEEF-vdW and r²SCAN+rVV10 single points on a slab in VASP, 3 runs (54 atoms): 2,292 to 3,095 s each on 16 vCPUs (AMD EPYC, Intel Xeon).", "rev-vdW-DF2 test for spin in VASP, 3 runs (54 atoms): 1,392 to 1,703 s each on 16 vCPUs (AMD EPYC, Intel Xeon)."]}